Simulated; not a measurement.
{"formula": "Ni3V2O8", "space_group": "Cmce", "property": "surface energy and band edges", "of": {"face": "(0 1 0)", "termination": "half a plane of NiO2, with NiVO2 at 1.40 Å beneath it as cut"}, "method": {"name": "r²SCAN+U (U = 2.4 eV on Ni and 1 eV on V) on a slab, with HSE06 for the band edges that are marked so", "program": "dft", "known_error": "Magnets with a gap are untested, and on ten faces of other crystals ionisation energies were on average 0.8 eV too low in r²SCAN and 0.4 eV off in HSE06, and up to 1.7 and 1.1 too low. No slab in those tests had a U."}, "notes": ["The slab was started in the crystal's magnetic order, and no other was tried at the face.", "The band edges are the crystal's own, and leave out the face's states in the gap.", "The moments are sizes, for each element's outermost atoms, however deep those lie. Each is within a sphere whose radius is about 0.4 of its atom's shortest bond, so a change in that bond at the face changes the value by that alone.", "The cut leaves half of one plane on each side, and a face that ends in a whole plane can have very different values.", "The cut breaks 16.4 Ni–O (2.08 to 2.10 Å) and 4.1 V–O (1.80 Å) bonds per nm², for the two new faces together.", "With a U, the d or f electrons at a face may have several states, and no other was sought.", "The slab is bare and stoichiometric. A learned potential (PET-OMat) chose its cut and starting positions, from which r²SCAN+U relaxed it, with its middle held. A reconstruction may have been missed.", "The remaining notes are on the crystal's structure and ground state.", "In our tests on oxides of divalent Mn or Ni, the gap in r²SCAN with a U was mostly too narrow, by up to 1.8 eV.", "r²SCAN+U can choose the wrong magnetic order, or give one to a crystal that really has none."], "caution": "Some of these results are doubtful; see the notes after them.", "values": {"surface_energy_J_per_m2": 1.39, "ionisation_energy_eV": 6.65, "electron_affinity_eV": 3.82, "ionisation_energy_hse06_eV": 7.32, "electron_affinity_hse06_eV": 3.41, "gap_at_face_eV": 2.32, "filled_surface_states_above_valence_top_eV": 0.37, "empty_surface_states_below_conduction_bottom_eV": 0.14, "tensile_surface_stress_averaged_over_directions_N_per_m": 1.0, "outer_atoms_move_out_from_slab_middle_A": {"O": -0.4, "Ni": -0.04}, "moment_within_spheres_of_topmost_atoms_μB": {"Ni": 1.55}, "their_moment_within_spheres_in_the_crystal_μB": {"Ni": 1.68}}, "structure": {"cell": {"a": 5.92, "b": 11.402, "c": 8.237}, "sites": [["Ni", "4a", 0, 0, 0], ["Ni", "8e", 0.25, 0.1304, 0.25], ["V", "8f", 0, 0.124, 0.6188], ["O", "8f", 0, -0.0004, 0.2459], ["O", "8f", 0, 0.2489, 0.2298], ["O", "16g", 0.2338, 0.1187, 0.4992]], "relaxed_in": "r²SCAN+U (U = 2.4 eV on Ni and 1 eV on V)", "starting_structure": "a measured one from the Crystallography Open Database", "slab": {"atoms": 78, "thickness_A": 17.1, "surface_cell": {"a": 5.92, "b": 8.24, "gamma": 90.0}}}, "ground_state": {"method": "r²SCAN+U", "program": "dft", "energy_above_hull_meV_per_atom": 0, "magnetic_order": "ferrimagnetic", "kind_of_order_is_decided_in_this_method": false}, "notes_on_the_results": {"notes": ["Relaxing forms new V–O bonds of 1.87 Å in place of severed ones.", "It moves O atoms by up to 1.9 Å, so the values are of a face that has rearranged, and may no longer end as it was cut.", "Another cut of this face gives 1.28 J/m².", "The remaining notes are on the crystal's structure and ground state.", "The magnetic order is undecided, since the lowest states are too close to rank with confidence.", "The gap depends on the order: in r²SCAN+U and on the same k-points, another state, with opposed spins and no net moment, has a gap that is 0.07 eV wider."]}, "run_times": {"this_property": ["The learned potential PET-OMat, first guess at the structure, which DFT may not use (26 atoms): 12 s on 4 vCPUs (AMD EPYC).", "The learned potential PET-OMat, screening and relaxations of candidate slabs, 4 runs: from 61 s (at most 96 atoms, 1 face) to 7.0 min (at most 200 atoms, 8 faces) on 16 vCPUs, summing to 14 min.", "r²SCAN+U relaxation in a fixed cell, 7 runs (spin-polarised, cell with vacuum): from 3.1 min (52 atoms, 6 k-points, 4 steps) to 23 min (78 atoms, 6 k-points, 6 steps) on 16 vCPUs (AMD EPYC), summing to 59 min.", "r²SCAN+U single point, 12 runs (spin-polarised): from 21 s (26 atoms, 48 k-points) to 11 min (78 atoms, 12 k-points, cell with vacuum) on 16 vCPUs, summing to 45 min.", "r²SCAN+U single point (52 atoms, 16 k-points, spin-polarised, cell with vacuum): 17 min on 32 vCPUs (AMD EPYC).", "r²SCAN+U single point with band energies, 3 runs (78 atoms, 12 k-points, spin-polarised, cell with vacuum): from 5.7 min to 16 min (both of those: bands at 29 k-points) on 32 vCPUs (AMD EPYC), summing to 36 min.", "r²SCAN+U single point with band energies (26 atoms, 32 k-points, bands at 1 k-point, spin-polarised): 94 s on 4 vCPUs (Intel Xeon).", "HSE06 single point with band energies (26 atoms, 32 k-points, bands at 2 k-points, spin-polarised): 3.3 min on 16 vCPUs (AMD EPYC).", "HSE06 single point, 3 runs (52 atoms, spin-polarised, cell with vacuum): from 37 min (6 k-points) to 47 min (4 k-points) on 16 vCPUs (AMD EPYC), summing to 2.2 h.", "r²SCAN+U single point, with its SCF unconverged (52 atoms, 16 k-points, spin-polarised, cell with vacuum): 15 min on 16 vCPUs (AMD EPYC).", "Together these used 100 vCPU-hours.", "These runs were for 4 cuts of its faces together."]}}